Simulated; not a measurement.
{"series": "Core levels after a step on several surfaces: first HfCl₄ binds at X–H and loses Cl as HCl; and in this step NH₃ replaces the grafted group's Cl with NH₂, releasing HCl", "what_changes": "the surface", "about": "These values are gathered from the members' own records, and the series may have further members that aren't given here. A pair of members is compared in the methods that have both. The methods disagree on it if two put it in opposite orders, each by more than any stated margin, and it's otherwise too close to tell if one is within that margin. Signs are counted likewise. A percentage is null where the mean size is within the margin. Agreement between methods doesn't show that they're right.", "quantities": [{"quantity": "Hf 4f7/2 binding energy from the clean face's vacuum level, in eV", "methods_and_checks": ["Plane-wave PAW DFT in VASP 6.6.1, as the difference of total energies with and without a core hole, corrected on a surface for the hole's periodic images. Each functional takes the same structure, which r²SCAN+rVV10 in our DFT code relaxed, mostly from a learned potential's proposal. Each element's binding energies are tied to one measured line, so the functionals' agreement on their size shows little, and it's their changes between members that test them. The runs have a frozen core, and on our test molecules r²SCAN's 2p shifts of Al, Si, P and S were on average 6 to 7% larger than all-electron PySCF's, by up to 0.6 eV, and some metals' were off by as large a share or more. A small shift whose initial- and final-state parts nearly cancel can be off by a larger one. A member with unlike atoms of an element gives the sort that its note names. Unless the quantity names an element, that atom can be of another element from one member to the next, as the one that binds comes first. Outside metals each face has its own zero, its vacuum level, so a change of binding energy between faces includes that of their potentials, and spectra wouldn't show it as it stands. Members can differ in their site and coverage, and their own records have the known errors."], "members": [{"member": "α-cristobalite SiO₂(101) with 4.9 single silanols per nm²", "note": "4f7/2 of Hf in Cl2H2HfN, bonded to N and 2 Cl, and to 2 O of the surface; its sort is unchecked against measurements", "r²SCAN": 22.98, "HSE06": 22.98, "PBEsol": 22.6}, {"member": "β-Si₃N₄(0001) with 6.0 NH₂ and 6.0 NH per nm²", "note": "4f7/2 of Hf in Cl2H2HfN, bonded to N and 2 Cl, and to 4 N of the surface; its sort is unchecked against measurements", "r²SCAN": 19.92, "HSE06": 19.89, "PBEsol": 19.53}], "agreement": {"margin": 0.1, "all methods": {"on_each_member's_sign": {"agree": 2, "disagree": 0}, "on_each_pair's_order": {"agree": 1, "disagree": 0}}, "HSE06 against r²SCAN": {"on_each_member's_sign": {"agree": 2, "disagree": 0}, "on_each_pair's_order": {"agree": 1, "disagree": 0}, "mean_difference": -0.015, "mean_absolute_difference_as_percent_of_the_mean_size": 0.1, "mean_absolute_difference_in_changes_between_members_as_percent_of_their_mean_size": 1.0}, "PBEsol against r²SCAN": {"on_each_member's_sign": {"agree": 2, "disagree": 0}, "on_each_pair's_order": {"agree": 1, "disagree": 0}, "mean_difference": -0.385, "mean_absolute_difference_as_percent_of_the_mean_size": 1.8, "mean_absolute_difference_in_changes_between_members_as_percent_of_their_mean_size": 0.3}}}, {"quantity": "Cl 2p3/2 binding energy from the clean face's vacuum level, in eV", "methods_and_checks": ["Plane-wave PAW DFT in VASP 6.6.1, as the difference of total energies with and without a core hole, corrected on a surface for the hole's periodic images. Each functional takes the same structure, which r²SCAN+rVV10 in our DFT code relaxed, mostly from a learned potential's proposal. Each element's binding energies are tied to one measured line, so the functionals' agreement on their size shows little, and it's their changes between members that test them. The runs have a frozen core, and on our test molecules r²SCAN's 2p shifts of Al, Si, P and S were on average 6 to 7% larger than all-electron PySCF's, by up to 0.6 eV, and some metals' were off by as large a share or more. A small shift whose initial- and final-state parts nearly cancel can be off by a larger one. A member with unlike atoms of an element gives the sort that its note names. Unless the quantity names an element, that atom can be of another element from one member to the next, as the one that binds comes first. Outside metals each face has its own zero, its vacuum level, so a change of binding energy between faces includes that of their potentials, and spectra wouldn't show it as it stands. Members can differ in their site and coverage, and their own records have the known errors."], "members": [{"member": "α-cristobalite SiO₂(101) with 4.9 single silanols per nm²", "note": "2p3/2 of Cl in Cl2H2HfN, bonded to Hf; its sort is unchecked against measurements", "r²SCAN": 204.77, "HSE06": 204.79, "PBEsol": 204.81}, {"member": "β-Si₃N₄(0001) with 6.0 NH₂ and 6.0 NH per nm²", "note": "2p3/2 of Cl in Cl2H2HfN, bonded to Hf; its sort is unchecked against measurements", "r²SCAN": 201.56, "HSE06": 201.54, "PBEsol": 201.64}], "agreement": {"margin": 0.1, "all methods": {"on_each_member's_sign": {"agree": 2, "disagree": 0}, "on_each_pair's_order": {"agree": 1, "disagree": 0}}, "HSE06 against r²SCAN": {"on_each_member's_sign": {"agree": 2, "disagree": 0}, "on_each_pair's_order": {"agree": 1, "disagree": 0}, "mean_difference": 0.0, "mean_absolute_difference_as_percent_of_the_mean_size": 0.0, "mean_absolute_difference_in_changes_between_members_as_percent_of_their_mean_size": 1.2}, "PBEsol against r²SCAN": {"on_each_member's_sign": {"agree": 2, "disagree": 0}, "on_each_pair's_order": {"agree": 1, "disagree": 0}, "mean_difference": 0.06, "mean_absolute_difference_as_percent_of_the_mean_size": 0.0, "mean_absolute_difference_in_changes_between_members_as_percent_of_their_mean_size": 1.2}}}, {"quantity": "N 1s binding energy from the clean face's vacuum level, in eV", "methods_and_checks": ["Plane-wave PAW DFT in VASP 6.6.1, as the difference of total energies with and without a core hole, corrected on a surface for the hole's periodic images. Each functional takes the same structure, which r²SCAN+rVV10 in our DFT code relaxed, mostly from a learned potential's proposal. Each element's binding energies are tied to one measured line, so the functionals' agreement on their size shows little, and it's their changes between members that test them. The runs have a frozen core, and on our test molecules r²SCAN's 2p shifts of Al, Si, P and S were on average 6 to 7% larger than all-electron PySCF's, by up to 0.6 eV, and some metals' were off by as large a share or more. A small shift whose initial- and final-state parts nearly cancel can be off by a larger one. A member with unlike atoms of an element gives the sort that its note names. Unless the quantity names an element, that atom can be of another element from one member to the next, as the one that binds comes first. Outside metals each face has its own zero, its vacuum level, so a change of binding energy between faces includes that of their potentials, and spectra wouldn't show it as it stands. Members can differ in their site and coverage, and their own records have the known errors."], "members": [{"member": "α-cristobalite SiO₂(101) with 4.9 single silanols per nm²", "note": "1s of N in Cl2H2HfN, bonded to 2 H and Hf; its sort is unchecked against measurements", "r²SCAN": 403.9, "HSE06": 403.94, "PBEsol": 403.94}, {"member": "β-Si₃N₄(0001) with 6.0 NH₂ and 6.0 NH per nm²", "note": "1s of N in Cl2H2HfN, bonded to 2 H and Hf; its sort is unchecked against measurements", "r²SCAN": 401.16, "HSE06": 401.16, "PBEsol": 401.23}], "agreement": {"margin": 0.1, "all methods": {"on_each_member's_sign": {"agree": 2, "disagree": 0}, "on_each_pair's_order": {"agree": 1, "disagree": 0}}, "HSE06 against r²SCAN": {"on_each_member's_sign": {"agree": 2, "disagree": 0}, "on_each_pair's_order": {"agree": 1, "disagree": 0}, "mean_difference": 0.02, "mean_absolute_difference_as_percent_of_the_mean_size": 0.0, "mean_absolute_difference_in_changes_between_members_as_percent_of_their_mean_size": 1.5}, "PBEsol against r²SCAN": {"on_each_member's_sign": {"agree": 2, "disagree": 0}, "on_each_pair's_order": {"agree": 1, "disagree": 0}, "mean_difference": 0.055, "mean_absolute_difference_as_percent_of_the_mean_size": 0.0, "mean_absolute_difference_in_changes_between_members_as_percent_of_their_mean_size": 1.1}}}, {"quantity": "shift from the substrate's own line, of a surface atom that the species has changed, in eV", "methods_and_checks": ["Plane-wave PAW DFT in VASP 6.6.1, as the difference of total energies with and without a core hole, corrected on a surface for the hole's periodic images. Each functional takes the same structure, which r²SCAN+rVV10 in our DFT code relaxed, mostly from a learned potential's proposal. Each element's binding energies are tied to one measured line, so the functionals' agreement on their size shows little, and it's their changes between members that test them. The runs have a frozen core, and on our test molecules r²SCAN's 2p shifts of Al, Si, P and S were on average 6 to 7% larger than all-electron PySCF's, by up to 0.6 eV, and some metals' were off by as large a share or more. A small shift whose initial- and final-state parts nearly cancel can be off by a larger one. A member with unlike atoms of an element gives the sort that its note names. Unless the quantity names an element, that atom can be of another element from one member to the next, as the one that binds comes first. Outside metals each face has its own zero, its vacuum level, so a change of binding energy between faces includes that of their potentials, and spectra wouldn't show it as it stands. Members can differ in their site and coverage, and their own records have the known errors."], "members": [{"member": "α-cristobalite SiO₂(101) with 4.9 single silanols per nm²", "note": "1s of surface O bonded to Si, and to Hf of the species; its sort is unchecked against measurements", "r²SCAN": -0.8, "HSE06": -0.8, "PBEsol": -0.75}, {"member": "β-Si₃N₄(0001) with 6.0 NH₂ and 6.0 NH per nm²", "note": "1s of surface N bonded to 2 Si, and to Hf of the species; its sort is unchecked against measurements", "r²SCAN": -0.64, "HSE06": -0.62, "PBEsol": -0.58}], "agreement": {"margin": 0.1, "all methods": {"on_each_member's_sign": {"agree": 2, "disagree": 0}, "on_each_pair's_order": {"agree": 1, "disagree": 0}}, "HSE06 against r²SCAN": {"on_each_member's_sign": {"agree": 2, "disagree": 0}, "on_each_pair's_order": {"agree": 1, "disagree": 0}, "mean_difference": 0.01, "mean_absolute_difference_as_percent_of_the_mean_size": 1.4, "mean_absolute_difference_in_changes_between_members_as_percent_of_their_mean_size": 12.5}, "PBEsol against r²SCAN": {"on_each_member's_sign": {"agree": 2, "disagree": 0}, "on_each_pair's_order": {"agree": 1, "disagree": 0}, "mean_difference": 0.055, "mean_absolute_difference_as_percent_of_the_mean_size": 7.6, "mean_absolute_difference_in_changes_between_members_as_percent_of_their_mean_size": 6.3}}}]}